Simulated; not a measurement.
{"formula": "Ca3AsP", "space_group": "P2_1/c", "property": "spin–orbit splittings at the band edges", "method": {"name": "r²SCAN with spin–orbit coupling", "program": "dft", "known_error": "In our tests on 11 semiconductors with no atom heavier than tellurium, r²SCAN's split-off energies were typically 5% under the measured ones (in Carrier and Wei, arXiv:cond-mat/0403409), while its gaps are usually too narrow, and its spin splittings have had only one test against measurement (Sakano et al., arXiv:1205.3005)."}, "notes": ["The bands, and so the gap, were made self-consistent with spin–orbit coupling, with no atom moved.", "The crystal has an inversion, which with time reversal keeps every level twofold, so no band's spins are split.", "The remaining notes are on the crystal's structure and ground state.", "The gap in r²SCAN+rVV10 is typically 20 to 30% too narrow, by our tests."], "structure": {"cell": {"a": 8.356, "b": 7.879, "c": 8.093, "beta": 98.26}, "sites": [["Ca", "4e", 0.0609, 0.0098, 0.222], ["Ca", "4e", 0.2769, 0.1103, 0.5876], ["Ca", "4e", 0.3758, 0.6962, 0.4969], ["As", "4e", 0.4169, 0.0746, 0.262], ["P", "4e", 0.056, 0.7187, 0.0111]], "relaxed_in": "r²SCAN+rVV10", "starting_structure": "a calculated one from the Alexandria database"}, "values": {"r²SCAN_gap_without_the_coupling_eV": 1.28, "r²SCAN_gap_with_the_coupling_eV": 1.28, "valence_top_at": "Γ", "conduction_bottom_at": "Γ", "valence_spin_splitting_meV": 0, "valence_spin_splitting_coefficient_α_eV_Å": 0, "conduction_spin_splitting_meV": 0, "conduction_spin_splitting_coefficient_α_eV_Å": 0}, "ground_state": {"method": "r²SCAN+rVV10", "program": "dft", "energy_above_hull_meV_per_atom": 36, "magnetic_order": "none"}, "notes_on_the_results": {"notes": ["Without the coupling, neither edge is a threefold level that lies clear of the other bands, so no split-off energy is given."]}, "run_times": {"this_property": ["r²SCAN single point (20 atoms, 3×3×3 k-mesh): 14 s on 4 vCPUs (AMD EPYC).", "r²SCAN single point (20 atoms, 90 k-points): 16 s on 16 vCPUs (AMD EPYC).", "r²SCAN single point with band energies, 2 runs (20 atoms, 3×3×3 k-mesh): 10 s (bands at 15 k-points) and 18 s (bands at 53 k-points) on 16 vCPUs (AMD EPYC).", "r²SCAN+SOC single point with band energies (20 atoms, 3×3×3 k-mesh, with a search for the band edges over many further k-points): 34 s on 16 vCPUs (AMD EPYC).", "Together these used 22 vCPU-minutes."]}}